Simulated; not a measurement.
{"formula": "NdCo4B4", "space_group": "P4_2/n", "property": "relaxed structure and formation energy", "method": {"name": "r²SCAN", "program": "our DFT code", "known_error": "On magnetic metals in our tests, it missed measured formation enthalpies by 0.08 eV per atom and volumes by 2% on average. Its competing phases and elements may have used one too. Put on one zero, their energies agreed within 0.13 meV per atom in nine of ten, but about one magnetic run in fifty ended in another state."}, "notes": ["The hull is built from a list of measured and predicted phases of these elements, in the same method. Most of those were relaxed by a learned potential and then loosely by DFT, which in a few left the potential's cell as it was.", "The states at the Fermi level are averaged over about 0.1 eV.", "The formation energy is relative to double hcp Nd, ferromagnetic fcc Co (lower in r²SCAN than its usual form) and α-rhombohedral B.", "Nd is calculated as trivalent, with its 4f electrons held in the core, so their moment and levels are left out. Its PAW file is pslibrary's, regenerated with an added f projector that was set by agreement with VASP.", "Holding 4f in the core leaves false steps in formation energy from one lanthanide to the next. The energy above the hull mostly cancels these steps. r²SCAN puts the magnetic metals Cr, Fe and Co too low in energy beside many of their compounds, so one that has been made can seem unstable, most of all where that element is among its competing phases. In our tests, the formation energies of CoSb, Co₂P, Zr₂Co, HfCo₂, FeGe, FeSi and Cr₃Si lay about 0.1 to 0.2 eV per atom above measured ones, but those of Pt's alloys with Cr or Fe (CrPt₃, FePt, FePt₃ and Fe₃Pt) lay about as far below. A frozen 4f shell overstates the lanthanides' contraction. In our r²SCAN tests against measured cells, insulators' volumes were typically 2% too large with Pr or Nd and 1 to 2% too small with Dy to Tm, against 0.5% too large with Y, La or Lu."], "caution": "Some of these results are doubtful; see the notes after them.", "values": {"formation_energy_eV_per_atom": -0.388, "energy_above_hull_meV_per_atom": 0, "band_gap_eV": 0.0, "states_at_fermi_level_per_eV_per_atom": 0.42, "unenhanced_sommerfeld_coefficient_mJ_per_K2_per_mol_of_atoms": 0.98, "density_g_per_cm3": 7.54, "volume_Å3_per_atom": 10.36, "magnetic_order_without_4f_moments": "antiferromagnetic", "kind_of_order_is_decided_in_this_method": false, "net_moment_without_4f_moments_μB_per_formula_unit": 0.0, "dimensions_of_bonding": 3, "is_polar": false, "nearest_neighbours_Å": {"B–B": 1.79, "Co–B": 1.98, "Nd–B": 2.8}, "neighbours": {"Nd": "12 B (4 at 2.80, 4 at 2.81 and 4 at 3.28 Å), 8 Co (4 at 2.92 and 4 at 3.04 Å) and 2 Nd at 3.76 Å [4 more Co at 3.49 Å]", "Co": "5 B (4 at 1.98 to 2.04 and 1 at 2.45 Å), 6 Co (1 at 2.56, 4 at 2.61 and 1 at 2.68 Å) and 2 Nd at 2.92 and 3.04 Å", "B": "1 B at 1.79 Å, 5 Co (4 at 1.98 to 2.04 and 1 at 2.45 Å) and 3 Nd (1 at 2.80, 1 at 2.81 and 1 at 3.28 Å)"}, "lowest_mixture_of_other_formulas": [{"formula": "NdCo2B2", "space_group": "I4/mmm", "share_of_atoms": 0.556, "formation_energy_eV_per_atom": -0.46, "structure_is_from": "the Materials Project"}, {"formula": "CoB", "space_group": "Pnma", "share_of_atoms": 0.444, "formation_energy_eV_per_atom": -0.287, "structure_is_from": "the Materials Project"}], "energy_above_that_mixture_meV_per_atom": -5}, "measured": ["Measured at an unlisted temperature: a = 7.070 Å and c = 3.822 Å (Dopovidi Akademii Nauk Ukrains'koi RSR, Seriya A: Fiziko-Matematichni Ta Tekhnichni Nauki, page 275, 1978; COD 1511718). The relaxed volume is 2.4% smaller. In the measured cell, the relaxed fractional coordinates put every atom within 0.20 Å of its measured place. One B atom's nearest B in the measured crystal lies at 1.74 Å, and in the relaxed one those two lie 1.79 Å apart. Either the calculation or the measurement may be at fault, since published coordinates are often much less sure than the cell.", "Measured: volume 10.61 Å³/atom (diffraction)."], "structure": {"origin_choice": 2, "cell": {"a": 7.038, "c": 3.764}, "sites": [["Nd", "2a", 0.25, 0.25, 0.25], ["Co", "8g", 0.1085, 0.6355, 0.1451], ["B", "8g", 0.0463, 0.9121, 0.1477]], "relaxed_in": "r²SCAN", "before_relaxation": {"source": "a measured one from the Crystallography Open Database", "space_group": "P4_2/n", "origin_choice": 2, "cell": {"a": 7.07, "c": 3.822}, "sites": [["Nd", "2a", 0.25, 0.25, 0.25], ["Co", "8g", 0.107, 0.625, 0.138], ["B", "8g", 0.025, 0.9, 0.125]]}}, "notes_on_the_results": {"notes": ["DFT reaches this structure both by itself and after a learned potential has taken the relaxation's first steps. No distortion of lower symmetry was looked for, except any that an order of spins or orbitals brings, so the crystal may be unstable against one.", "Learned potentials relaxed some other structures of this formula and put them higher, and DFT didn't calculate them, so one may still be lower. The nearest is in space group P4_2/nmc, and is estimated to lie about 55 meV per atom higher.", "The relaxed crystal is itself among the listed phases, one from the Materials Project, and the Materials Project or the COD lists a sample in its space group.", "The magnetic order is undecided, since the lowest states are too close to rank with confidence. DFT often gives a metal weak moments, outside its 4f shells, that the real one lacks, so this one's may not be real."]}, "run_times": {"relaxation_and_ground_state": ["Our DFT code, r²SCAN single point, 4 runs (18 atoms): from 19 s to 53 s (both of those: 48 k-points, spin-polarised) on 4 vCPUs (AMD EPYC), summing to 1.9 min.", "Our DFT code, r²SCAN single point, 34 runs: from 6 s (18 atoms, 320 k-points, light settings) to 3.6 min (18 atoms, 512 k-points, spin-polarised) on 16 vCPUs (AMD EPYC), summing to 32 min.", "Our DFT code, r²SCAN relaxation, 5 runs: from 10 s (18 atoms, 72 k-points, 6 steps) to 2.4 min (36 atoms, 96 k-points, spin-polarised, 8 steps) on 16 vCPUs (AMD EPYC), summing to 5.0 min.", "Our DFT code, r²SCAN single point with band energies (36 atoms, 256 k-points, bands at 213 k-points, spin-polarised): 3.5 min on 16 vCPUs (AMD EPYC).", "Together these used 11 vCPU-hours."]}}